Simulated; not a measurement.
{"formula": "Nb3Rh2Ir3", "space_group": "Immm", "property": "Mössbauer parameters", "of": {"nucleus": "193Ir"}, "method": {"name": "r²SCAN", "program": "dft", "known_error": "These runs use the DFT code's usual PAW data, as the ground state did."}, "notes": ["The hyperfine field rests on the calculated magnetic order, leaves out its orbital and dipolar parts, which can be as large, and isn't given as a value. It has hardly been tested at this nucleus, and may be several times off.", "Spin–orbit coupling is left out, which can move the gradients at and beside Ir. In our tests it moved some heavy elements' by next to nothing, and Bi's in Bi₂Se₃ by over half.", "The gradients are those of the magnetic state, whose order, uneven filling of the orbitals or slight distortion can give a site a gradient or an asymmetry that the structure's symmetry forbids."], "caution": "Some of these results are doubtful; see the notes after them.", "values": {"sites": {"Ir1": {"isomer_shift_mm_per_s": 0.96, "quadrupole_splitting_mm_per_s": -0.38, "Vzz_1e21_V_per_m2": -2.38, "asymmetry": 0.54, "Vzz_axis": "along c", "contact_hyperfine_field_T": null}, "Ir2": {"isomer_shift_mm_per_s": 1.1, "quadrupole_splitting_mm_per_s": -1.06, "Vzz_1e21_V_per_m2": -6.27, "asymmetry": 0.78, "Vzz_axis": "along c", "contact_hyperfine_field_T": null}}, "mean_isomer_shift_mm_per_s": 1.05}, "structure": {"cell": {"a": 3.851, "b": 3.937, "c": 16.162}, "sites": [["Nb", "2a", 0, 0, 0], ["Nb", "4j", 0.5, 0, 0.3663], ["Rh", "4i", 0, 0, 0.25], ["Ir", "2c", 0.5, 0.5, 0], ["Ir", "4j", 0.5, 0, 0.1259]], "relaxed_in": "r²SCAN", "starting_structure": "a calculated one from the Alexandria database"}, "ground_state": {"method": "r²SCAN", "program": "dft", "energy_above_hull_meV_per_atom": 62, "magnetic_order": "antiferromagnetic", "kind_of_order_is_decided_in_this_method": false}, "notes_on_the_results": {"notes": ["The parameters are for atoms at rest. Velocities are for the γ ray of 73 keV. The splitting has the sign of eQVzz, for the ground level's tabulated quadrupole moment Q of +751 mb (Stone, IAEA, INDC(NDS)-0833, 2021). A site's number counts its element's sites in the structure's order.", "At Ir1, a coarser mesh of k-points changes the quadrupole splitting by 0.05 mm/s.", "At Ir1 the calculation gives a contact hyperfine field of zero.", "At Ir2 the calculation gives a contact hyperfine field of size 4.9 T.", "By Löwdin's projections in the DFT code, Ir1's d orbitals hold 7.90 electrons, and dxy + dx²−y² − (dxz + dyz)/2 − dz² is +0.02, with z along the axis of Vzz; Ir2's d orbitals hold 7.91 electrons, and dxy + dx²−y² − (dxz + dyz)/2 − dz² is +0.03, with z along the axis of Vzz. These counts move charge from anions to cations, so they compare only between sites with like neighbours, and to about 0.03 electron. A positive imbalance makes Vzz more positive, but uneven p orbitals, which aren't counted, often outweigh it.", "The isomer shift is against Ir metal, from the density at the nucleus by a straight line that is fitted to the measured shifts of 7 sites. So few sites make the known error itself unsure, and five of them are complex ions, which we calculated in salts of our own choice.", "The remaining notes are on the crystal's structure and ground state.", "The magnetic order is undecided, since the lowest states are too close to rank with confidence. DFT often gives a metal weak moments that the real one lacks, so this one's may not be real."]}, "run_times": {"this_property": ["r²SCAN single point with electric field gradients (16 atoms, 864 k-points, spin-polarised): 4.5 min on 16 vCPUs (Intel Xeon).", "r²SCAN single point with electric field gradients on a coarser k-mesh as a check (16 atoms, 392 k-points, spin-polarised): 3.8 min on 16 vCPUs (Intel Xeon).", "r²SCAN single point (16 atoms, 400 k-points, spin-polarised): 37 s on 16 vCPUs (AMD EPYC).", "Together these used 2.4 vCPU-hours."]}}